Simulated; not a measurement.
{"material": "amorphous Al₅₂Hf₄₈ oxide", "nominal_atomic_percent": {"Al": 18.98, "Hf": 17.52, "O": 63.5}, "how_its_cells_were_made": "The learned potential PET-MAD-S 1.6 cooled 6 melts of about 100 atoms (starting temperature 4000 to 4400 K) at 88 to 97 K/ps, with its pressure corrected to DFT's, to 45% of their starting temperature, and then to 300 K in a few ps. VASP, in r²SCAN+rVV10 without spin, then relaxed each glass's atoms and volume at 0 K. Springs kept the hot anions from pairing. So fast a quench leaves more disorder than a real glass has, and the composition may really crystallise or unmix.", "cell": "Number 1 of 6. One cell's values scatter about the glass's.", "atoms_in_the_cell": {"Al": 18, "Hf": 17, "O": 61}, "structure": {"method": "A learned potential's quench, last relaxed in r²SCAN+rVV10 by our DFT code.", "cubic_cell_side_angstrom": 10.186, "positions_angstrom": {"Al": [[4.17, 0.04, 9.67], [6.14, 6.01, 5.64], [9.39, 8.29, 7.86], [1.0, 0.57, 8.47], [7.85, 3.56, 4.23], [3.72, 5.52, 4.08], [6.5, 5.49, 2.73], [5.93, 8.41, 4.13], [8.06, 4.1, 7.65], [3.95, 3.27, 9.34], [6.14, 1.64, 7.93], [4.97, 1.03, 5.52], [8.59, 1.99, 2.3], [0.16, 3.29, 6.64], [6.16, 8.08, 1.09], [8.69, 8.32, 5.15], [1.59, 0.43, 5.28], [0.66, 3.47, 0.33]], "Hf": [[1.74, 0.98, 1.49], [1.09, 3.09, 3.81], [7.2, 3.74, 0.55], [3.58, 3.44, 6.19], [3.05, 8.32, 3.24], [3.79, 5.69, 0.75], [5.39, 0.96, 2.2], [6.45, 8.91, 7.33], [9.3, 8.87, 2.49], [5.71, 5.72, 8.49], [8.69, 1.0, 5.71], [8.6, 1.03, 9.63], [1.56, 8.06, 0.17], [3.38, 8.36, 6.63], [8.78, 6.61, 10.18], [1.44, 5.41, 8.39], [0.75, 6.44, 5.1]], "O": [[4.71, 4.98, 5.43], [1.38, 3.0, 1.84], [7.36, 2.71, 8.68], [2.56, 4.13, 10.01], [6.17, 7.28, 2.68], [9.9, 9.62, 9.16], [2.14, 6.6, 6.68], [8.47, 9.37, 6.73], [0.28, 7.22, 8.83], [1.85, 3.6, 7.32], [4.4, 7.26, 4.53], [6.66, 0.7, 6.4], [4.18, 4.46, 8.02], [7.15, 1.53, 1.14], [5.31, 9.54, 0.65], [1.75, 1.16, 3.52], [7.15, 5.22, 4.36], [5.42, 6.78, 0.06], [5.13, 7.12, 7.19], [5.25, 2.51, 6.64], [3.71, 1.36, 1.22], [8.4, 3.16, 6.04], [1.49, 9.21, 2.09], [9.08, 2.88, 0.54], [6.99, 0.21, 8.8], [4.75, 9.41, 3.1], [7.91, 8.35, 0.98], [0.26, 5.14, 10.15], [4.61, 1.68, 9.01], [0.39, 4.54, 5.23], [1.07, 1.83, 9.78], [4.6, 5.24, 2.53], [7.71, 5.57, 1.4], [9.35, 3.42, 3.18], [3.17, 1.41, 5.75], [9.59, 7.38, 3.86], [2.26, 8.92, 4.96], [5.2, 1.7, 3.94], [5.22, 4.17, 0.06], [2.38, 9.88, 9.82], [10.18, 7.46, 1.24], [4.48, 9.34, 8.15], [2.74, 6.68, 9.35], [0.49, 1.95, 5.49], [7.62, 9.19, 3.76], [6.79, 3.61, 2.53], [7.78, 7.65, 8.53], [4.99, 9.36, 5.67], [9.58, 0.62, 1.64], [9.69, 7.36, 6.36], [7.91, 1.69, 3.96], [3.08, 7.41, 1.43], [2.2, 6.44, 3.68], [6.96, 7.64, 5.53], [6.86, 5.15, 6.97], [2.81, 3.95, 4.33], [7.62, 5.09, 9.22], [9.69, 1.57, 7.76], [9.77, 4.53, 7.76], [1.71, 9.88, 7.12], [9.9, 9.85, 4.7]]}}, "density": {"method": "The volume that VASP's r²SCAN+rVV10 gave after the learned potential's quench.", "known_error": "It was 4% from the measured density (root mean square) in 45 oxide glasses and dense films.", "g_per_cm3": 7.07}, "thermal_conductivity": {"method": "Calculated by the harmonic theory of Allen and Feldman, in r²SCAN+rVV10 without spin, by our plane-wave PAW DFT code. That relaxed the cell's atoms again at its volume, to 0.003 eV/Å, and found its force constants by perturbation theory, at 500 eV and Γ. They were interpolated to 4×4×4 wavevectors, with the long-ranged forces of the Born charges. A mode's diffusivity sums its couplings to the others by the heat flux, and we gave that sum's delta function a Gaussian's standard deviation of 1.4 meV, which is four spacings of the lower half of the modes. The modes have Bose–Einstein statistics, and the structure is frozen at every temperature. Anharmonicity, the long free paths of sound waves, any electrons' heat and a film's interfaces are left out.", "known_error": "It usually reads low, and it failed its check on films. For about 55 bulk oxide glasses at room temperature, it gave a median 0.8 of the measured value, and 0.65 to 1.1 for eight in ten. About a quarter of those were measured as diffusivities, which we multiplied by our own heat capacities. For 19 oxide and nitride films the median was 0.8 too, but that range was 0.5 to 1.6, and it predicted the changes between one laboratory's films no better than assuming none. In–Zn and In–Ga–Zn oxides read 0.45 to 0.75, and no oxide of Hf or Zr could be checked. Other temperatures are nearly unchecked, and the cold values can be much lower still, as Si₃N₄'s was at 100 K.", "at_300_k_w_per_m_k": 0.936, "along_x_y_and_z_at_300_k_w_per_m_k": [0.912, 0.945, 0.952], "by_temperature_w_per_m_k": {"100 K": 0.374, "150 K": 0.564, "200 K": 0.723, "250 K": 0.845, "300 K": 0.936, "400 K": 1.05, "500 K": 1.12, "600 K": 1.16}}, "dielectric_response": {"method": "Perturbation theory in r²SCAN+rVV10 by our DFT code, on a shifted 2×2×2 mesh, with the ions' part from the harmonic modes at Γ. One soft mode can dominate that part in a cell.", "known_error": "These weren't themselves checked against measurements. In 356 oxide cells both constants were a median 2% above those of a method in VASP, whose static constant erred by about 25% against measured oxides. That one was 1.6 to 1.8 times too high for five of nine films with much La or Zr, and only 0.4 to 0.6 of the four highest measured constants, those of Nb₂O₅, SrTa₂O₆, LaLuO₃ and a bismuth borate.", "electronic_dielectric_constant": 3.79, "static_dielectric_constant": 14.8, "mean_born_charges_e": {"Al": 3.0, "Hf": 4.75, "O": -2.21}}, "run_times": ["r²SCAN+rVV10 relaxation, perturbation theory with a field and Allen–Feldman sums in our DFT code (96 atoms): 607 s on 16 vCPUs (AMD EPYC)."]}